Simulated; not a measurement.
{"formula": "SrMgFe(PO4)2", "space_group": "P-1", "property": "Bader charges", "method": {"name": "r²SCAN+U (U = 2.5 eV on Fe), with Bader's analysis of the density", "program": "our DFT code", "known_error": "In our tests on over 100 crystals, our DFT code's and VASP's mean charges of an element differed by 0.01 e in the median, and by about 0.3 e at most, in perchlorates, where our DFT code's match a calculation with all the electrons."}, "notes": ["Sites are numbered by element in the order of the structure's list, and are given only where an element's atoms differ by 0.05 e or more.", "A Bader charge is not an oxidation state: in a salt it's usually smaller, and in an alloy it also counts how the atoms share the space.", "Our own script averages the atoms' charges, and gives any maximum of the density on a bond between two like atoms of a non-metal or metalloid to those atoms.", "The remaining notes are on the crystal's structure and ground state.", "In our tests on oxides, the gap in r²SCAN with a U missed measured ones by 0.5 eV on average, and was about as often too wide as too narrow.", "r²SCAN+U can choose the wrong magnetic order, or give one to a crystal that really has none."], "structure": {"cell": {"a": 5.528, "b": 6.667, "c": 9.347, "alpha": 109.94, "beta": 101.43, "gamma": 98.19}, "sites": [["Sr", "2i", 0.2441, 0.2013, 0.4461], ["Mg", "2i", 0.4978, 0.4084, 0.1498], ["Fe", "2i", 0.1318, 0.8448, 0.0557], ["P", "2i", 0.1123, 0.5774, 0.2671], ["P", "2i", 0.3414, 0.026, 0.8009], ["O", "2i", 0.117, 0.9493, 0.8606], ["O", "2i", 0.1251, 0.416, 0.1039], ["O", "2i", 0.1483, 0.4778, 0.7036], ["O", "2i", 0.1662, 0.8096, 0.2696], ["O", "2i", 0.2486, -0.0025, 0.63], ["O", "2i", 0.3321, 0.5469, 0.3818], ["O", "2i", 0.4577, 0.1138, 0.1825], ["O", "2i", 0.4794, 0.2683, 0.913]], "relaxed_in": "r²SCAN+U (U = 2.5 eV on Fe)", "starting_structure": "a calculated one from the Materials Project"}, "values": {"mean_charges_e": {"Sr": 1.71, "Mg": 1.78, "Fe": 1.51, "P": 3.87, "O": -1.59}, "charges_of_unlike_sites_e": {"O1": -1.56, "O2": -1.59, "O3": -1.62, "O4": -1.57, "O5": -1.58, "O6": -1.6, "O7": -1.6, "O8": -1.62}, "mean_basin_volumes_Å3": {"Sr": 17.0, "Mg": 5.1, "Fe": 9.6, "P": 2.8, "O": 14.7}}, "ground_state": {"method": "r²SCAN+U", "program": "our DFT code", "energy_above_hull_meV_per_atom": 8, "magnetic_order": "antiferromagnetic"}, "run_times": {"this_property": ["Our DFT code, r²SCAN+U single point with Bader charges (52 atoms, 80 k-points, spin-polarised): 2.0 min on 16 vCPUs (AMD EPYC)."]}}